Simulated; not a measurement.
{"formula": "C3H8N10O", "space_group": "P-1", "property": "band gap", "method": {"name": "HSE06, without phonons or spin–orbit coupling, but for the values that name the coupling", "program": "dft", "known_error": "In our tests on crystals of molecules or rare-gas atoms, HSE06's gap was 2 to 4.6 eV narrower than our G₀W₀'s and 3.8 narrower than one measured band gap, though 0.3 above one edge of absorption."}, "notes": ["Coordinates of k are in the reciprocal axes of the conventional cell."], "values": {"band_gap_eV": 5.26, "gap_type": "direct", "valence_top_at": "zone-boundary point k = (0, 0.5, 0.5)", "conduction_bottom_at": "zone-boundary point k = (0, 0.5, 0.5)", "least_direct_gap_eV": 5.26, "band_gap_with_spin_orbit_eV": 5.26}, "structure": {"cell": {"a": 5.983, "b": 6.815, "c": 10.613, "alpha": 78.38, "beta": 89.49, "gamma": 65.55}, "sites": [["C", "2i", 0.0496, 0.2529, -0.0008], ["C", "2i", 0.2233, 0.7092, 0.1526], ["C", "2i", 0.4245, 0.8085, 0.6437], ["H", "2i", 0.094, 0.4346, 0.7121], ["H", "2i", 0.1255, 0.9533, 0.4055], ["H", "2i", 0.1326, 0.722, 0.4949], ["H", "2i", 0.1902, 0.7836, 0.8537], ["H", "2i", 0.2327, 0.1635, 0.7406], ["H", "2i", 0.2641, 0.2268, 0.1566], ["H", "2i", 0.3011, 0.6936, 0.2478], ["H", "2i", 0.3891, 0.2492, 0.0045], ["O", "2i", 0.2343, 0.8738, 0.7044], ["N", "2i", 0.0074, 0.2808, 0.8695], ["N", "2i", 0.1532, 0.7539, 0.9504], ["N", "2i", 0.1793, 0.296, 0.783], ["N", "2i", 0.2071, 0.2957, 0.4218], ["N", "2i", 0.2496, 0.2374, 0.0582], ["N", "2i", 0.2357, 0.7901, 0.4411], ["N", "2i", 0.3238, 0.7296, 0.0451], ["N", "2i", 0.3416, 0.2951, 0.5163], ["N", "2i", 0.3411, 0.2344, 0.3214], ["N", "2i", 0.4282, 0.7697, 0.5215]], "relaxed_in": "r²SCAN+rVV10", "starting_structure": "a measured one from the Crystallography Open Database"}, "ground_state": {"method": "r²SCAN+rVV10", "program": "dft", "energy_above_hull_meV_per_atom": 272, "band_gap_eV": 4.19, "magnetic_order": "none"}, "notes_on_the_results": {"notes": ["The valence bands are as high at a point near k = (0.2, 0.53, 0.56), to within 0.01 eV.", "Spin–orbit coupling doesn't change the gap in r²SCAN on this structure, and so is taken not to change HSE06's.", "The remaining notes are on the crystal's structure and ground state.", "Its volume ends 6% smaller than in the measured structure from which it began. The calculation leaves out thermal and zero-point expansion."]}, "run_times": {"this_property": ["HSE06 single point with band energies (44 atoms, 18 k-points, bands at 7 k-points): 39 s on 16 vCPUs (Intel Xeon).", "r²SCAN single point, 2 runs (44 atoms): 8 s (120 k-points) and 9 s (30 k-points) on 16 vCPUs.", "r²SCAN single point with band energies, 3 runs (44 atoms, 30 k-points): from 11 s (bands at 24 k-points) to 35 s (bands at 103 k-points) on 16 vCPUs (Intel Xeon), summing to 57 s.", "r²SCAN+SOC single point with band energies (44 atoms, 30 k-points, with a search for the band edges over many further k-points): 14 s on 16 vCPUs (AMD EPYC).", "Together these used 34 vCPU-minutes.", "Of these, the runs added for a study of the band edges with spin–orbit coupling (methods run: r²SCAN, r²SCAN+SOC) used 23 vCPU-minutes.", "A calculation may also rest on runs that weren't added for it."]}}